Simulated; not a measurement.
{"material": "amorphous SiO₂/largely crystalline HfO₂ with an oxide layer of 50% Tm and 50% Zr", "family": "dipole layers between amorphous silica and largely crystalline hafnia", "design": {"dopant": "Tm", "codopant": "Zr", "share": 50}, "added_cations_1e14_per_cm2": {"Tm": 3.63, "Zr": 3.63}, "method": "Learned potentials made this structure. NEP89 quenched the two films, and PET-MAD relaxed them, and then, with every mass set to 25 u, melted the middle of the stack at 5000 K, held it at 3200 K for 4.5 ps, cooled it to 1400 K in 9 ps and then to 100 K, and relaxed it. r²SCAN in our DFT code at 500 eV (PAW, Γ point, dipole correction) then relaxed it for up to 12 steps, towards 0.12 eV/Å. Atoms tagged 0 stayed where the potentials put them, and those tagged 2 moved as one body. The undoped stacks' and crystalline oxides' values were calculated beforehand in our DFT code, with the same PAW files. A threshold shift is the vacuum step of a blank, which is the same stack with a layer of HfO₂, less this stack's. The learned potential is poor for open 4f shells, so it melted Lu in place of Tm, and only the DFT relaxation tells the two apart. There Tm is trivalent, with its 4f electrons held in the core, so their levels are left out of the gap.", "check_against_measurements": "This method missed its check: for six elements, differences between mean shifts were 0.32 V off, where 0.25 was allowed and predicting no change gives 0.44. That supports a large change's direction, and not its size. The other quantities are unchecked. No measured shift was compared for Tm. No measured shift was compared for Zr.", "limits": "There is no silicon channel, gate metal or fixed charge, and the layer was put at the interface by hand. The potentials have no explicit long-range electrostatics. PET-MAD's energies favour large dipoles more than r²SCAN's do, so it probably exaggerates differences between layers. The slab's free faces can set its gap. The melt's height is fixed by an assumed volume for each oxide, which the added thickness mostly repeats.", "note": "This is one small glass. Its step scatters from glass to glass by 0.6 to 1.2 V, depending on the layer, so only the mean of many is a prediction. A state's shares are as our DFT code divides it among the atoms, and another division would give other shares.", "caution": "Some of these results are doubtful; see the notes after them.", "zero_of_the_shifts": "The blank only adds HfO₂ to HfO₂, which should shift nothing, yet its vacuum step lies 0.26 ± 0.05 V from that of the stack with no layer, for an unknown cause. So the zero of these shifts is unsure by about that much, and those from the blank were mostly more negative than the measured ones. This layer's mean shift is negative from the blank and positive from the stack with no layer, so the calculation doesn't show which way it moves a threshold.", "threshold_shift_of_all_cells_V": {"mean": -0.135, "standard_error": 0.071, "cells": 128, "mean_from_the_stack_with_no_layer": 0.13}, "r2SCAN": {"vacuum_step_hafnia_less_silica_eV": -1.276, "slab_gap_eV": 4.101, "highest_filled_state_shares": {"O": 0.95, "Si": 0.03, "Hf": 0.0, "Tm": 0.01, "Zr": 0.01}, "lowest_empty_state_shares": {"O": 0.4, "Si": 0.0, "Hf": 0.46, "Tm": 0.01, "Zr": 0.13}, "threshold_shift_V": 0.269, "largest_force_left_eV_per_angstrom": 0.072, "dopants": {"Tm": {"effective_coordination_number": 4.87, "oxygen_bond_angstrom": 2.173, "share_of_its_oxygens_on_Si": 0.6, "share_of_its_oxygens_on_Hf": 0.35}, "Zr": {"effective_coordination_number": 4.94, "oxygen_bond_angstrom": 2.054, "share_of_its_oxygens_on_Si": 0.35, "share_of_its_oxygens_on_Hf": 0.47}}, "Si_O_Si_bridges": 39, "oxygens_on_one_Si": 18, "O_O_bonds": 0}, "structure_from_the_learned_potentials": {"cell_angstrom": [10.5, 10.5, 29.0], "elements": "O Si O Si O O O O O O Si O Si O O O O Si O Si O O O Si O O Si O O O O Si Si Si O O Si O Si O O O O O O O Si Si Si O Si O Si Si O Si O O O O Si O Si Si O O O O O O Si O O Hf O O Hf Hf Hf Hf O Hf O O Hf O Hf Hf Hf Hf O Hf O O O Hf O O Hf Hf O O O O O O O O O O O Hf Hf O O O O O Hf O Hf Hf O Hf Hf O O O Hf O O O O O O O Hf O O O O O O O O Tm O Tm O O O O O Zr Tm O O O O Tm O Zr Zr O Zr O", "tags": "0111001110100100101001000110011000001110001100011101000001111011111110112112122221121222211112211221122221221212112122212112111222211211111212111111111111111111111111", "positions_angstrom": [[3.092, 1.121, 7.52], [8.628, 9.771, 10.056], [5.316, 5.904, 9.76], [1.77, 6.408, 10.938], [2.183, 6.984, 5.728], [3.866, 6.94, 7.769], [2.082, 1.921, 9.785], [9.681, 8.66, 9.353], [2.32, 7.988, 11.098], [9.058, 6.115, 8.438], [1.847, 9.54, 10.804], [5.565, 9.463, 7.361], [1.804, 0.98, 8.485], [6.23, 2.162, 12.946], [3.583, 2.873, 5.705], [0.832, 9.074, 6.367], [8.629, 9.788, 11.678], [8.568, 6.41, 6.927], [1.747, 9.981, 9.253], [7.041, 9.083, 7.923], [3.903, 4.361, 8.002], [10.323, 4.74, 19.375], [1.005, 6.893, 8.04], [4.42, 4.039, 6.488], [9.868, 6.897, 6.038], [7.19, 9.164, 9.526], [9.823, 10.373, 12.651], [9.535, 0.22, 5.359], [8.294, 2.97, 7.988], [2.304, 2.386, 12.209], [0.613, 9.856, 11.768], [8.001, 0.454, 5.891], [0.483, 0.132, 6.093], [3.167, 1.306, 5.914], [6.786, 10.088, 5.154], [8.024, 4.979, 6.304], [5.853, 2.751, 11.479], [7.168, 5.756, 11.936], [7.601, 5.671, 13.545], [7.524, 7.674, 7.169], [7.779, 2.079, 5.713], [0.487, 0.898, 7.54], [4.236, 9.943, 14.48], [6.335, 6.149, 14.386], [7.997, 10.326, 7.421], [5.934, 3.531, 6.695], [3.774, 6.914, 6.124], [8.484, 2.453, 9.574], [3.098, 1.563, 11.092], [0.217, 6.569, 10.48], [7.532, 3.424, 6.637], [7.09, 2.703, 10.409], [3.947, 5.738, 8.876], [5.308, 9.598, 5.764], [4.627, 8.132, 5.413], [0.841, 7.464, 6.516], [4.285, 0.281, 5.347], [8.848, 0.837, 9.645], [4.729, 6.885, 12.122], [0.174, 1.618, 16.292], [3.724, 3.102, 16.52], [4.343, 5.45, 5.66], [10.192, 7.107, 9.073], [5.607, 5.763, 11.398], [9.721, 3.196, 10.343], [1.343, 6.37, 15.813], [4.633, 1.885, 10.814], [2.688, 5.68, 9.858], [2.18, 8.89, 16.413], [1.712, 0.873, 5.282], [2.26, 7.642, 15.394], [8.963, 6.474, 13.746], [3.776, 3.132, 21.84], [6.531, 8.298, 18.564], [7.914, 4.891, 20.186], [8.977, 8.379, 23.794], [1.374, 8.434, 18.478], [10.274, 3.128, 23.422], [2.362, 8.38, 22.322], [5.026, 3.128, 23.424], [6.497, 10.128, 22.032], [6.446, 1.317, 18.22], [0.104, 6.892, 18.074], [9.026, 6.627, 21.837], [9.196, 10.142, 19.656], [8.976, 1.381, 23.794], [10.273, 6.627, 23.422], [10.275, 10.127, 23.423], [7.611, 1.378, 22.319], [1.234, 5.159, 17.696], [5.179, 1.279, 19.734], [3.61, 3.168, 19.713], [7.638, 2.984, 18.361], [9.026, 10.127, 21.837], [3.728, 8.381, 23.798], [9.099, 3.128, 19.775], [2.606, 8.448, 20.157], [3.727, 4.885, 23.798], [2.361, 4.881, 22.323], [3.959, 6.529, 19.684], [4.642, 2.921, 17.893], [0.918, 4.878, 23.845], [3.727, 1.381, 23.797], [8.977, 4.88, 23.795], [1.248, 6.63, 22.034], [2.645, 4.926, 20.218], [9.027, 3.128, 21.836], [6.17, 8.377, 23.842], [10.207, 4.382, 16.624], [6.499, 3.128, 22.034], [10.315, 1.525, 19.402], [5.025, 10.127, 23.424], [3.977, 10.41, 16.286], [2.907, 1.68, 16.38], [6.169, 1.378, 23.845], [2.607, 6.738, 18.232], [1.248, 3.128, 22.035], [1.248, 10.13, 22.034], [7.612, 4.878, 22.319], [7.795, 10.124, 17.995], [2.36, 1.38, 22.323], [9.353, 6.602, 19.665], [10.497, 9.973, 17.902], [7.611, 8.379, 22.319], [3.972, 10.134, 19.778], [5.701, 1.189, 16.292], [5.143, 8.286, 19.978], [3.776, 10.13, 21.839], [5.024, 6.628, 23.423], [6.497, 6.628, 22.032], [3.777, 6.631, 21.838], [1.915, 3.182, 18.428], [7.894, 1.255, 20.187], [0.919, 8.379, 23.846], [0.211, 3.938, 13.76], [2.647, 1.369, 20.216], [1.278, 1.335, 17.984], [7.841, 8.493, 20.128], [1.601, 5.444, 12.198], [0.919, 1.378, 23.846], [4.557, 3.415, 15.148], [6.169, 4.877, 23.844], [5.103, 4.792, 19.691], [10.385, 8.462, 19.975], [7.938, 4.074, 14.129], [3.762, 8.407, 13.102], [3.002, 4.551, 16.642], [4.93, 5.678, 15.773], [8.155, 1.751, 15.552], [5.184, 4.21, 11.707], [9.675, 9.863, 14.16], [9.975, 1.516, 12.682], [1.754, 7.95, 13.862], [9.642, 3.176, 15.263], [9.308, 0.01, 16.086], [7.856, 6.683, 18.29], [5.171, 9.778, 17.913], [5.366, 6.654, 17.88], [2.638, 10.312, 18.247], [0.442, 6.14, 13.86], [6.539, 4.369, 16.497], [6.46, 2.708, 14.845], [6.68, 4.93, 18.375], [3.821, 7.33, 15.099], [0.461, 3.095, 11.954], [3.099, 10.42, 11.422]]}, "structure_after_r2SCAN": {"cell_angstrom": [10.5, 10.5, 29.0], "elements": "O Si O Si O O O O O O Si O Si O O O O Si O Si O O O Si O O Si O O O O Si Si Si O O Si O Si O O O O O O O Si Si Si O Si O Si Si O Si O O O O Si O Si Si O O O O O O Si O O Hf O O Hf Hf Hf Hf O Hf O O Hf O Hf Hf Hf Hf O Hf O O O Hf O O Hf Hf O O O O O O O O O O O Hf Hf O O O O O Hf O Hf Hf O Hf Hf O O O Hf O O O O O O O Hf O O O O O O O O Tm O Tm O O O O O Zr Tm O O O O Tm O Zr Zr O Zr O", "tags": "0111001110100100101001000110011000001110001100011101000001111011111110112112122221121222211112211221122221221212112122212112111222211211111212111111111111111111111111", "positions_angstrom": [[3.092, 1.121, 7.52], [8.639, 9.766, 10.026], [5.323, 5.914, 9.718], [1.786, 6.386, 10.896], [2.183, 6.984, 5.728], [3.866, 6.94, 7.769], [2.05, 1.898, 9.81], [9.687, 8.654, 9.328], [2.337, 7.968, 10.981], [9.058, 6.115, 8.438], [1.852, 9.512, 10.724], [5.565, 9.463, 7.361], [1.804, 0.98, 8.485], [6.215, 2.1, 12.839], [3.583, 2.873, 5.705], [0.832, 9.074, 6.367], [8.623, 9.787, 11.643], [8.568, 6.41, 6.927], [1.782, 9.963, 9.184], [7.041, 9.083, 7.923], [3.903, 4.361, 8.002], [10.226, 4.866, 19.146], [1.005, 6.893, 8.04], [4.42, 4.039, 6.488], [9.868, 6.897, 6.038], [7.19, 9.165, 9.522], [9.849, 10.379, 12.563], [9.535, 0.22, 5.359], [8.294, 2.97, 7.988], [2.366, 2.35, 12.217], [0.608, 9.838, 11.655], [8.001, 0.454, 5.891], [0.483, 0.132, 6.093], [3.167, 1.306, 5.914], [6.786, 10.088, 5.154], [8.024, 4.979, 6.304], [5.856, 2.698, 11.38], [7.107, 5.799, 11.86], [7.539, 5.771, 13.462], [7.524, 7.674, 7.169], [7.779, 2.079, 5.713], [0.487, 0.898, 7.54], [4.164, 10.069, 14.266], [6.304, 6.33, 14.304], [7.997, 10.326, 7.421], [5.934, 3.531, 6.695], [3.774, 6.914, 6.124], [8.518, 2.435, 9.544], [3.121, 1.527, 11.08], [0.217, 6.558, 10.481], [7.532, 3.424, 6.637], [7.116, 2.676, 10.356], [3.947, 5.738, 8.876], [5.308, 9.598, 5.764], [4.627, 8.132, 5.413], [0.841, 7.464, 6.516], [4.285, 0.281, 5.347], [8.886, 0.825, 9.614], [4.598, 6.765, 12.073], [0.044, 1.735, 16.129], [3.591, 3.188, 16.276], [4.343, 5.45, 5.66], [10.193, 7.101, 9.07], [5.558, 5.72, 11.344], [9.769, 3.19, 10.267], [1.27, 6.525, 15.642], [4.642, 1.825, 10.708], [2.665, 5.631, 9.811], [2.04, 9.06, 16.178], [1.712, 0.873, 5.282], [2.167, 7.794, 15.192], [8.902, 6.572, 13.628], [3.708, 3.26, 21.601], [6.443, 8.422, 18.326], [7.827, 5.025, 19.955], [8.909, 8.506, 23.556], [1.287, 8.557, 18.269], [10.206, 3.255, 23.184], [2.294, 8.508, 22.083], [4.958, 3.256, 23.185], [6.429, 10.256, 21.793], [6.352, 1.453, 17.984], [0.016, 7.019, 17.868], [8.958, 6.755, 21.598], [9.109, 10.271, 19.442], [8.909, 1.508, 23.555], [10.206, 6.755, 23.183], [10.207, 10.255, 23.184], [7.543, 1.506, 22.08], [1.145, 5.285, 17.492], [5.112, 1.38, 19.503], [3.508, 3.297, 19.471], [7.56, 3.113, 18.137], [8.958, 10.254, 21.598], [3.66, 8.508, 23.559], [9.018, 3.254, 19.543], [2.542, 8.56, 19.925], [3.659, 5.012, 23.56], [2.293, 5.009, 22.084], [3.882, 6.659, 19.441], [4.494, 2.994, 17.659], [0.85, 5.006, 23.606], [3.659, 1.509, 23.558], [8.909, 5.007, 23.556], [1.181, 6.758, 21.795], [2.556, 5.064, 19.971], [8.96, 3.256, 21.597], [6.102, 8.505, 23.604], [10.128, 4.542, 16.369], [6.431, 3.255, 21.795], [10.224, 1.65, 19.198], [4.957, 10.255, 23.185], [3.858, 10.509, 16.057], [2.769, 1.772, 16.14], [6.102, 1.505, 23.606], [2.532, 6.874, 17.992], [1.18, 3.256, 21.796], [1.18, 10.258, 21.796], [7.544, 5.006, 22.08], [7.691, 10.248, 17.776], [2.293, 1.507, 22.084], [9.258, 6.742, 19.432], [10.406, 10.098, 17.718], [7.543, 8.506, 22.08], [3.899, 10.251, 19.54], [5.575, 1.295, 16.081], [5.085, 8.402, 19.758], [3.708, 10.257, 21.6], [4.957, 6.755, 23.184], [6.43, 6.755, 21.793], [3.709, 6.759, 21.6], [1.799, 3.304, 18.215], [7.811, 1.382, 19.959], [0.851, 8.506, 23.608], [0.089, 3.986, 13.571], [2.567, 1.493, 19.975], [1.195, 1.45, 17.787], [7.769, 8.605, 19.888], [1.654, 5.417, 12.15], [0.851, 1.505, 23.608], [4.44, 3.507, 14.917], [6.102, 5.005, 23.606], [5.01, 4.897, 19.431], [10.314, 8.59, 19.771], [7.829, 4.174, 14.009], [3.758, 8.46, 12.93], [2.872, 4.64, 16.401], [4.793, 5.78, 15.578], [8.041, 1.842, 15.415], [5.18, 4.152, 11.608], [9.702, 9.878, 14.068], [10.021, 1.511, 12.567], [1.708, 8.018, 13.64], [9.536, 3.258, 15.095], [9.191, 0.09, 15.936], [7.776, 6.811, 18.04], [5.066, 9.874, 17.678], [5.277, 6.773, 17.662], [2.546, 10.423, 18.042], [0.38, 6.178, 13.716], [6.388, 4.452, 16.309], [6.348, 2.786, 14.692], [6.604, 5.065, 18.153], [3.747, 7.504, 14.97], [0.527, 3.083, 11.85], [3.102, 10.379, 11.369]]}, "notes_on_the_results": {"known_limit": "Where our DFT code holds a lanthanide's 4f shell in the core, it uses pslibrary's PAW files with an added f projector. That projector was set by agreement with VASP, so a repeat in VASP isn't wholly independent. "}, "run_times": ["melt and quench of 2 cells with the learned potential PET-MAD, 64 runs (166 atoms): 2,627 to 6,850 s each on 4 vCPUs (AMD EPYC, Intel Xeon).", "r²SCAN relaxation in our DFT code, 128 runs (166 atoms): 137 to 1,995 s each on 16 vCPUs (AMD EPYC, Intel Xeon).", "HSE06 single point in our DFT code, 4 runs (166 atoms): 693 to 1,357 s each on 16 vCPUs (AMD EPYC, Intel Xeon)."]}